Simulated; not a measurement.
{"formula": "Y2MgPd3Al4", "space_group": "P-4m2", "property": "electric field gradients and quadrupole couplings", "method": {"name": "r²SCAN", "program": "our DFT code", "known_error": "In our tests on 74 crystals, 83 quadrupole couplings of various elements lay typically 10% from the measured ones, and within 25% four times in five, though small ones can be far off."}, "notes": ["The gradients are for atoms at rest. Vzz is the tensor's principal value of largest size. A coupling is the size of eQVzz/h, for the isotope's tabulated quadrupole moment Q (Stone, IAEA, INDC(NDS)-0833, 2021). A site's number counts its element's sites in the structure's order."], "caution": "Some of these results are doubtful; see the notes after them.", "values": {"sites": {"Y": {"Vzz_1e21_V_per_m2": 5.53, "asymmetry": 0.3}, "Mg": {"Vzz_1e21_V_per_m2": -0.45, "asymmetry": 0.0, "isotope": "25Mg", "quadrupole_coupling_size_MHz": 2.15, "highest_NQR_line_MHz": 0.644}, "Pd1": {"Vzz_1e21_V_per_m2": -5.5, "asymmetry": 0.0, "isotope": "105Pd", "quadrupole_coupling_size_MHz": 87.8, "highest_NQR_line_MHz": 26.3}, "Pd2": {"Vzz_1e21_V_per_m2": 1.11, "asymmetry": 0.34, "isotope": "105Pd", "quadrupole_coupling_size_MHz": 17.7, "highest_NQR_line_MHz": 5.2}, "Al1": {"Vzz_1e21_V_per_m2": -0.52, "asymmetry": 0.0, "Vzz_axis": "along c", "isotope": "27Al", "quadrupole_coupling_size_MHz": 1.83, "highest_NQR_line_MHz": 0.55}, "Al2": {"Vzz_1e21_V_per_m2": -0.45, "asymmetry": 0.0, "Vzz_axis": "along c", "isotope": "27Al", "quadrupole_coupling_size_MHz": 1.6, "highest_NQR_line_MHz": 0.48}, "Al3": {"Vzz_1e21_V_per_m2": -1.3, "asymmetry": 0.37, "Vzz_axis": "along c (towards a neighbouring Pd)", "isotope": "27Al", "quadrupole_coupling_size_MHz": 4.59, "highest_NQR_line_MHz": 1.34}}}, "structure": {"cell": {"a": 4.132, "c": 11.175}, "sites": [["Y", "2g", 0, 0.5, 0.264], ["Mg", "1a", 0, 0, 0], ["Pd", "1b", 0.5, 0.5, 0], ["Pd", "2g", 0, 0.5, 0.6296], ["Al", "1c", 0.5, 0.5, 0.5], ["Al", "1d", 0, 0, 0.5], ["Al", "2g", 0, 0.5, 0.8493]], "relaxed_in": "r²SCAN", "starting_structure": "a calculated one from the Alexandria database"}, "ground_state": {"method": "r²SCAN", "program": "our DFT code", "energy_above_hull_meV_per_atom": 92, "magnetic_order": "none"}, "notes_on_the_results": {"notes": ["By Löwdin's projections, Al1's p orbital along the axis of Vzz holds 0.86 electrons, and the two across it 0.74 each on average; Al2's p orbital along the axis of Vzz holds 0.84 electrons, and the two across it 0.74 each on average; Al3's p orbital along the axis of Vzz holds 0.88 electrons, and the two across it 0.89 each on average. These counts move charge from anions to cations, so they compare only between sites with like neighbours, and to about 0.03 electron. In our tests an imbalance of under 0.2 electron followed the gradient poorly.", "The gradient at Pd1 and Pd2 is what is left of large parts that cancel. In our repeats of gradients over 0.3 × 10²¹ V/m² that passed our other checks, our DFT code's and VASP's sizes differed by over a quarter at 3 of 36 sites of Pd and 12 of 55 of Pt.", "At Y, Mg, Pd1 and Pd2, a coarser mesh of k-points may change the gradient by up to a quarter, or by 0.04 × 10²¹ V/m² where it is small."]}, "run_times": {"this_property": ["Our DFT code, r²SCAN single point with electric field gradients (10 atoms, 1,960 k-points): 22 s on 16 vCPUs (Intel Xeon).", "Our DFT code, r²SCAN single point with electric field gradients (10 atoms, 968 k-points): 24 s on 4 vCPUs (AMD EPYC).", "Our DFT code, r²SCAN single point (10 atoms, 432 k-points): 18 s on 4 vCPUs (AMD EPYC).", "Together these used 8.7 vCPU-minutes."]}}